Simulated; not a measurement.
{"formula": "K2ZnZr2F12·6H2O", "space_group": "P2_1/c", "property": "effective masses", "method": {"name": "r²SCAN without spin–orbit coupling or phonons, as the bare bands' conductivity masses, averaged over each edge's carriers at 300 K", "program": "The DFT code and BoltzTraP2 26.3.1"}, "notes": ["A carrier's mass is the harmonic mean over directions.", "The distance to the next band is the least at one k-point, among the states within 0.1 eV of the edge.", "A density-of-states mass gives the effective density of states at 300 K, and can lie under the conductivity mass where a band isn't parabolic.", "Values are capped at 50 mₑ. A heavier mass is only rough, and the interpolation's noise can make it far too light.", "The remaining notes are on the crystal's structure and ground state.", "The gap in r²SCAN is typically 20 to 30% too narrow, by our tests."], "caution": "Some of these results are doubtful; see the notes after them.", "values": {"electron_mass_mₑ": "over 50", "electron_masses_by_direction_mₑ": {"along c": "over 50", "along b": "over 50", "normal to the bc plane": "over 50"}, "electron_density_of_states_mass_mₑ": 21, "effective_density_of_conduction_states_at_300_K_per_cm3": 2.4e+21, "conduction_bottom_at": "Γ", "distance_to_the_next_conduction_band_eV": 0.0, "hole_mass_mₑ": 17, "hole_masses_by_direction_mₑ": {"along a": 5.8, "along b": "over 50", "normal to the ab plane": "over 50"}, "hole_density_of_states_mass_mₑ": 15, "effective_density_of_valence_states_at_300_K_per_cm3": 1.5e+21, "valence_top_at": "Γ", "distance_to_the_next_valence_band_eV": 0.0}, "structure": {"cell": {"a": 6.57, "b": 9.984, "c": 12.905, "beta": 113.98}, "sites": [["K", "4e", 0.384, 0.2196, 0.416], ["Zn", "2a", 0, 0, 0], ["Zr", "4e", 0.1879, 0.0149, 0.648], ["O", "4e", 0.0888, 0.6178, 0.6471], ["O", "4e", 0.1847, 0.6282, 0.4389], ["O", "4e", 0.2853, 0.1172, 0.0715], ["H", "4e", 0.0823, 0.6949, 0.3893], ["H", "4e", 0.1179, 0.5706, 0.7178], ["H", "4e", 0.1943, 0.6921, 0.6637], ["H", "4e", 0.2383, 0.5751, 0.3914], ["H", "4e", 0.269, 0.1832, 0.1236], ["H", "4e", 0.4163, 0.0634, 0.1169], ["F", "4e", 0.0349, 0.6161, 0.005], ["F", "4e", 0.0784, 0.033, 0.319], ["F", "4e", 0.1588, 0.2124, 0.6902], ["F", "4e", 0.3496, 0.6641, 0.1943], ["F", "4e", 0.3585, 0.0275, 0.824], ["F", "4e", 0.4266, 0.0698, 0.6002]], "relaxed_in": "r²SCAN", "starting_structure": "a measured one from the Crystallography Open Database"}, "ground_state": {"method": "r²SCAN", "program": "dft", "energy_above_hull_meV_per_atom": 0, "magnetic_order": "none"}, "notes_on_the_results": {"notes": ["Electrons, whose edge lies at Γ: 97 mₑ along c, 210 along b and 990 normal to the bc plane, with a harmonic mean of 190. Their density-of-states mass, with all bands and valleys, is 21.1 mₑ. At the edge's own wavevector, the next band lies 0.03 eV higher. Among the states within 0.1 eV of the edge, that vertical distance falls to zero.", "Holes, whose edge lies at Γ: 5.85 mₑ along a, 540 along b and 11000 normal to the ab plane, with a harmonic mean of 17.4. Their density-of-states mass, with all bands and valleys, is 15.3 mₑ. Two bands meet at the edge, to within 5 meV.", "A check of the slopes at some points suggests that the interpolation makes the electrons about 8% too heavy."], "on_the_method": {"known_error": "We have no test on bands as narrow as its electrons' and holes', whose masses depend strongly on the functional, and whose real carriers often hop as small polarons."}}, "run_times": {"this_property": ["r²SCAN single point with band energies, 4 runs (70 atoms, 16 k-points): from 22 s (bands at 30 k-points) to 1.8 min (bands at 320 k-points) on 16 vCPUs (AMD EPYC), summing to 4.5 min.", "BoltzTraP2, band interpolation and Boltzmann transport (70 atoms, 13 bands, 85 irreducible k-points): 4 s on 4 vCPUs (AMD EPYC).", "Together these used 73 vCPU-minutes."]}}